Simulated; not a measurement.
{"formula": "SrPdPtIn5", "space_group": "Imm2", "property": "Bader charges", "method": {"name": "r²SCAN, with Bader's analysis of the density", "program": "our DFT code", "known_error": "In our tests on over 100 crystals, our DFT code's and VASP's mean charges of an element differed by 0.01 e in the median, and by about 0.3 e at most, in perchlorates, where our DFT code's match a calculation with all the electrons."}, "notes": ["A Bader charge is not an oxidation state: in a salt it's usually smaller, and in an alloy it also counts how the atoms share the space.", "Our own script averages the atoms' charges, and gives any maximum of the density on a bond between two like atoms of a non-metal or metalloid to those atoms.", "Electrons between the atoms, as in an electride, count as an atom's unless the density has a maximum there.", "The values leave out spin–orbit coupling."], "values": {"mean_charges_e": {"Sr": 1.44, "Pd": -1.01, "Pt": -1.43, "In": 0.2}, "mean_basin_volumes_Å3": {"Sr": 21.2, "Pd": 24.2, "Pt": 27.3, "In": 23.3}}, "structure": {"cell": {"a": 4.363, "b": 8.051, "c": 10.76}, "sites": [["Sr", "2a", 0, 0, 0], ["Pd", "2b", 0, 0.5, 0.2386], ["Pt", "2b", 0, 0.5, 0.7499], ["In", "2b", 0, 0.5, 0.9955], ["In", "4d", 0, 0.1941, 0.647], ["In", "4d", 0, 0.1955, 0.3413]], "relaxed_in": "r²SCAN", "starting_structure": "a calculated one from the Open Quantum Materials Database"}, "ground_state": {"method": "r²SCAN", "program": "our DFT code", "energy_above_hull_meV_per_atom": 26, "magnetic_order": "none"}, "run_times": {"this_property": ["Our DFT code, r²SCAN single point with Bader charges (8 atoms, 540 k-points): 48 s on 4 vCPUs (AMD EPYC)."]}}